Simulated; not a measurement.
{"title": "SnCl₄(g) → SnCl₃* + Cl*, at neighbouring atoms of two dimers in one row (bare Si and bare Ge) on otherwise H-covered Si(001)-2×1", "sort": "dissociative adsorption", "process": "epitaxy on Si from the vapour, or its doping, pretreatment or contamination", "equation": "SnCl₄(g) → SnCl₃* + Cl*", "surface": "H-covered Si(001)-2×1: rows of dimers, eight to a cell. Each dangling bond bears H, except at the reacting site. The site is neighbouring atoms of two dimers in one row (Si and Ge), which are bare. What it costs to uncover a site isn't counted. In the equation, * marks a group on the surface.", "molecules": ["tin tetrachloride"], "series": [{"series": "dissociative adsorption, as the reaction changes (crystal: Si; face: (001)-2×1; cover of the other sites: H; at neighbouring atoms of two dimers in one row (bare Si and bare Ge))", "what_changes": "the reaction", "here": "SnCl₄(g) → SnCl₃* + Cl*"}, {"series": "dissociative adsorption, as the site changes (reaction: SnCl₄(g) → SnCl₃* + Cl*; crystal: Si; face: (001)-2×1; cover of the other sites: H; site's atoms: Si and Ge)", "what_changes": "the site", "here": "at neighbouring atoms of two dimers in one row (bare Si and bare Ge)"}, {"series": "dissociative adsorption, as the site's atoms change (reaction: SnCl₄(g) → SnCl₃* + Cl*; crystal: Si; face: (001)-2×1; cover of the other sites: H; site: neighbouring atoms of two dimers in one row)", "what_changes": "the site's atoms", "here": "at neighbouring atoms of two dimers in one row (bare Si and bare Ge)"}], "method": {"slab": "The slab has 7 atomic layers, and was built at the bulk's r²SCAN+rVV10 lattice constants. Its lowest two layers are held, as is the underside's ending of H. The top's reconstruction and cover were chosen, and weren't tested against others. For this record DFT relaxed all but the 64 held atoms of the slab's 158 (GeSi₁₁₁H₄₆), in a periodic cell of 15.37 by 15.37 Å at 90° (2.36 nm²) that is 30 Å high.", "dft": "Plane-wave PAW DFT in our DFT code, with a cutoff of 510 eV (around which the plane waves fade out), the single k-point (0.25, 0.25), Gaussian smearing of 0.02 eV and a dipole correction. Each gas is one molecule in a box, at the same cutoff. Structures were converged on r²SCAN+rVV10's own forces, to 0.03 eV/Å unless a doubt says otherwise, by our optimiser, in which a learned potential only chooses the next point. Each energy is then a single point with a search for lower electronic states, magnetic ones included. The values in HSE06-D3(BJ), rev-vdW-DF2 and RPBE are such single points on r²SCAN+rVV10's structures, and not those methods' own minima or saddles. RPBE has no dispersion term, so can put a state that dispersion binds, as it does a large adsorbed molecule, far too high.", "search": "Paths were searched with the potential PET-MAD (PET-MAD-S 1.6, learned from r²SCAN without spin), with D3(BJ) added. From 2 choices of reacting atoms it relaxed 99 poses with the bonds half made, tried to climb from 9 of them to saddles, and drove the bonds from 10 other starts, and found 10 paths, repeats included. The choices were of these sorts: SnCl₃ goes to the Si atom and Cl to the Ge atom; SnCl₃ goes to the Ge atom and Cl to the Si atom. DFT puts this surface lowest with opposed spins on its two bare atoms, but the potential knows no spin and searched on the closed shell's structure, so a radical's route could have been missed. One of the lowest paths was then tried in DFT. A lower path, or another reaction altogether, may exist. Any barrier between the gas and the path's start wasn't searched for in DFT.", "zero_point_terms": "They are harmonic, from the vibrations of 14 atoms at and around the reacting bonds, with all the others held. Each is for r²SCAN+rVV10's own states, and needn't suit a method whose value is between others."}, "known_errors": ["This sort of step missed our check against measurements. Against 3 measured activation energies of hydrides' and HCl's sticking on Si(001) and Ge(001), with zero-point terms added and the lowest of our mechanisms for each, r²SCAN+rVV10 was off by 0.33 eV on average (98% of their mean size), and too low in each. On the same structures the error was 0.26 eV (77%) in HSE06-D3(BJ), 0.21 eV (62%) in rev-vdW-DF2, 0.19 eV (57%) in RPBE. An apparent activation energy of sticking is only a rough measure of the saddle's energy from the gas.", "In 94 random steps of this kind, a second search with two to four times the tries found a path more than 0.1 eV lower, or one with no barrier, in 6, where barriers averaged 1.0 eV. Six slower ones hadn't ended, and neither search can find a mechanism that wasn't among its routes.", "On our structures, mostly of non-metals, VASP's single points repeated 133 of r²SCAN+rVV10's barriers to 0.008 eV on average (1% of their mean size), and 159 reaction energies to 0.012 eV (1%). A finer k-mesh moved such values by under 0.01 eV on average (under 1%), and by 0.17 eV at most.", "Energies are electronic ones, extrapolated to no smearing, with no zero-point, thermal or entropy terms and no spin–orbit coupling. They hold for this slab and coverage, and the slab's size wasn't varied for this case."], "reacting_bonds": {"site_and_mechanism": "SnCl₃ goes to the Ge atom and Cl to the Si atom", "bonds_to_form": ["Sn159–Ge15", "Cl160–Si11"], "bonds_to_break": ["Sn159–Cl160"]}, "outcome": "No barrier was found along this path. DFT followed it downhill to the reacted state. It starts 0.25 eV below the reactants apart, with the gas's nearest atom 3.5 Å from one of the surface's. The gas can also stay whole, as the adsorbed complex, and the barrier from that is unknown.", "values": [{"quantity": "barrier from the path's start to its end", "definition": "No saddle was found, in r²SCAN+rVV10. The other methods didn't test that.", "eV": {"r²SCAN+rVV10": 0.0}}, {"quantity": "adsorption energy", "definition": "The energy of the adsorbed complex less that of the reactants apart. It's negative where the gas binds, before it reacts. Only places near the reacting sites were searched.", "eV": {"r²SCAN+rVV10": -0.38, "HSE06-D3(BJ)": -0.57, "rev-vdW-DF2": -0.65, "RPBE": 0.17}, "agreement": "The slab's 3 methods with dispersion agree on the sign, and span 0.27 eV, or 71% of r²SCAN+rVV10's value. RPBE, without dispersion, has the opposite sign to r²SCAN+rVV10.", "zero_point_term_to_add_eV": {"r²SCAN+rVV10": 0.0}}, {"quantity": "reaction energy", "definition": "The energy of the path's end less that of the reactants apart. It's negative where the step releases energy. The product is the minimum in which this path ends, and may not be the lowest.", "eV": {"r²SCAN+rVV10": -3.27, "HSE06-D3(BJ)": -3.56, "rev-vdW-DF2": -3.26, "RPBE": -2.28}, "agreement": "The slab's 3 methods with dispersion agree on the sign, and span 0.30 eV, or 9% of r²SCAN+rVV10's value. RPBE, without dispersion, has the same sign as r²SCAN+rVV10.", "zero_point_term_to_add_eV": {"r²SCAN+rVV10": 0.03}}], "notes": ["HSE06-D3(BJ)'s values are less sure, since the program warned of the adsorbed complex (dispersion reference change)."], "states": {"about": "All of these are r²SCAN+rVV10's, unless a key names another method. An atom's number is its place in the cell, and a bonded neighbour is any atom within about 1.3 times the sum of the covalent radii, which at a saddle can be a mere contact. Energies count from the surface before the step, with any arriving gas far away. Stiff vibrations are the harmonic ones above 1300 cm⁻¹, of the atoms around the reacting bonds alone. Bader's charges are left out where their basins were doubtful, and on a slab with covalent bonds between like atoms, where their signs can mislead. Löwdin's are on another scale, and are too positive by the electrons that their orbitals miss, as their mean shows. Atoms' moments are Hirshfeld's. A slab's gap and edges are those of the whole thin slab at its k-points, surface states and underside included, so they aren't the material's own. Those points omit Γ, so they can overstate even the slab's gap, and serve only to compare states. Where a molecule has no bound empty level, its LUMO is a state of its box. The dipole is the whole cell's, and is positive where its positive end is on top.", "in_order": [{"state": "the surface before the step", "is": "a minimum", "stiff_vibrations_per_cm": [2157, 2160], "bonded_neighbours_Å": {"Si11": "Si27 2.33, Si23 2.33, Si12 2.40", "Ge15": "Si31 2.39, Si27 2.39, Si16 2.46"}, "loewdin_charges_e": {"Si11": 0.03, "Ge15": -0.05, "mean of all atoms": 0.04}, "moments_muB": {"cell": 0.0, "Si11": 0.56, "Ge15": -0.52}, "gap_eV": {"r²SCAN+rVV10": 1.06, "HSE06-D3(BJ)": 1.41}, "band_edges_from_the_vacuum_eV": {"r²SCAN+rVV10": {"highest_filled": -5.13, "lowest_empty": -4.07}, "HSE06-D3(BJ)": {"highest_filled": -5.3, "lowest_empty": -3.88}}, "dipole_e_Å": 0.19}, {"state": "the arriving gas", "is": "a molecule of SnCl₄", "lengths_Å": {"Sn159–Cl160": 2.29}, "bonded_neighbours_Å": {"Sn159": "Cl160 2.29, Cl163 2.30, Cl161 2.30, Cl162 2.30", "Cl160": "Sn159 2.29"}, "loewdin_charges_e": {"Sn159": 1.33, "Cl160": -0.27, "mean of all atoms": 0.05}, "homo_lumo_gap_eV": {"r²SCAN+rVV10": 4.75, "HSE06-D3(BJ)": 5.72}}, {"state": "the adsorbed complex", "is": "a minimum off the path, the lowest that was found with the gas whole, which may lie at another site", "energy_eV": -0.38, "lengths_Å": {"Sn159–Cl160": 2.33, "Cl160–Ge15": 3.36, "Cl160–Si11": 3.39}, "stiff_vibrations_per_cm": [2145, 2177], "bonded_neighbours_Å": {"Si11": "Si27 2.29, Si23 2.32, Si12 2.39", "Ge15": "Si27 2.43, Si31 2.45, Si16 2.50", "Sn159": "Cl163 2.30, Cl162 2.31, Cl161 2.32, Cl160 2.33", "Cl160": "Sn159 2.33"}, "loewdin_charges_e": {"Si11": 0.2, "Ge15": -0.19, "Sn159": 1.26, "Cl160": -0.23, "mean of all atoms": 0.04}, "gap_eV": {"r²SCAN+rVV10": 0.76, "HSE06-D3(BJ)": 1.05}, "dipole_e_Å": 0.09}, {"state": "the path's start", "is": "no minimum, but the point from which DFT's free relaxation began, as the potential's search placed it", "energy_eV": -0.25, "lengths_Å": {"Sn159–Ge15": 4.93, "Cl160–Si11": 3.83, "Sn159–Cl160": 2.3}}, {"state": "the path's end", "is": "a minimum", "energy_eV": -3.27, "lengths_Å": {"Sn159–Ge15": 2.62, "Cl160–Si11": 2.08, "Sn159–Cl160": 4.36}, "stiff_vibrations_per_cm": [2168, 2179], "bonded_neighbours_Å": {"Si11": "Cl160 2.08, Si23 2.35, Si27 2.35, Si12 2.41", "Ge15": "Si27 2.39, Si31 2.40, Si16 2.45, Sn159 2.62", "Sn159": "Cl162 2.33, Cl163 2.35, Cl161 2.36, Ge15 2.62", "Cl160": "Si11 2.08"}, "loewdin_charges_e": {"Si11": 0.37, "Ge15": -0.13, "Sn159": 1.03, "Cl160": -0.23, "mean of all atoms": 0.04}, "gap_eV": {"r²SCAN+rVV10": 1.96, "HSE06-D3(BJ)": 2.42}, "dipole_e_Å": -0.52}]}, "structures": {"about": "Positions in Å of the reacting groups and the atoms that hold them, with the vacuum along +z. The slab is periodic in its plane, so two bonded atoms may be printed a cell apart. The minima and saddles are r²SCAN+rVV10's.", "the path's start": "Si11 8.43 7.67 14.93; Si12 10.82 7.68 14.99; Ge15 8.40 11.54 15.04; Si16 10.86 11.54 15.01; Si23 7.79 5.74 13.76; Si27 7.76 9.60 13.80; Si31 7.79 13.48 13.77; Sn159 7.70 10.90 19.88; Cl160 8.20 9.17 18.44; Cl161 5.73 11.88 19.24; Cl162 7.48 10.10 22.02; Cl163 9.40 12.45 19.84", "the path's end": "Si11 8.42 7.65 14.95; Si12 10.83 7.68 14.99; Ge15 8.44 11.52 14.94; Si16 10.89 11.53 14.99; Si23 7.79 5.74 13.75; Si27 7.77 9.56 13.74; Si31 7.79 13.51 13.76; Sn159 7.52 11.99 17.35; Cl160 7.65 7.66 16.88; Cl161 5.73 13.50 17.14; Cl162 6.71 10.48 18.92; Cl163 9.16 13.23 18.49"}, "run_times": ["relaxations with the learned potential PET-MAD and D3(BJ) (158 atoms): 27 s on 8 vCPUs (Intel Xeon).", "r²SCAN+rVV10 relaxation in our DFT code, with the learned potential PET-MAD choosing the steps, 7 runs (158 to 163 atoms): 55 to 1,736 s each on 16 vCPUs (AMD EPYC, Intel Xeon).", "r²SCAN+rVV10 single point in our DFT code, with a search for lower electronic states, 8 runs (158 to 163 atoms): 135 to 589 s each on 16 vCPUs (AMD EPYC, Intel Xeon).", "search for the step's paths with the learned potential PET-MAD and D3(BJ) (163 atoms): 1,789 s on 16 vCPUs (AMD EPYC).", "r²SCAN+rVV10 relaxation of a molecule in our DFT code, with the learned potential PET-MAD choosing the steps (5 atoms): 12 s on 8 vCPUs (AMD EPYC).", "r²SCAN+rVV10 single point of a molecule in our DFT code, with a search for lower electronic states (5 atoms): 16 s on 8 vCPUs (AMD EPYC).", "r²SCAN+rVV10 search for saddles and their ends in our DFT code, with the learned potential PET-MAD choosing the steps (163 atoms): 1,143 s on 16 vCPUs (AMD EPYC).", "rev-vdW-DF2 single point of a molecule in our DFT code, with a search for lower electronic states (5 atoms): 15 s on 8 vCPUs (AMD EPYC).", "RPBE single point of a molecule in our DFT code, with a search for lower electronic states (5 atoms): 8 s on 8 vCPUs (AMD EPYC).", "HSE06-D3(BJ) single point of a molecule in our DFT code, with a search for lower electronic states (5 atoms): 21 s on 8 vCPUs (AMD EPYC).", "rev-vdW-DF2 single point in our DFT code, with a search for lower electronic states (158 atoms): 179 s on 16 vCPUs (AMD EPYC).", "RPBE single point in our DFT code, with a search for lower electronic states (158 atoms): 283 s on 16 vCPUs (AMD EPYC 9755).", "HSE06-D3(BJ) single point in our DFT code, with a search for lower electronic states (158 atoms): 894 s on 16 vCPUs (Intel Xeon).", "rev-vdW-DF2 single points on 2 structures in our DFT code, with a search for lower electronic states (163 atoms): 226 s on 16 vCPUs (AMD EPYC).", "RPBE single points on 2 structures in our DFT code, with a search for lower electronic states (163 atoms): 171 s on 16 vCPUs (AMD EPYC).", "HSE06-D3(BJ) single points on 2 structures in our DFT code, with a search for lower electronic states (163 atoms): 1,707 s on 16 vCPUs (AMD EPYC).", "r²SCAN+rVV10 force constants by finite differences in our DFT code, 3 runs (158 to 163 atoms): 1,197 to 3,042 s each on 16 vCPUs (AMD EPYC).", "r²SCAN+rVV10 force constants by finite differences in our DFT code (5 atoms): 138 s on 8 vCPUs (AMD EPYC)."]}